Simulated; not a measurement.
{"formula": "Sr3CuAg2", "space_group": "Pnma", "property": "Bader charges", "method": {"name": "r²SCAN, with Bader's analysis of the density", "program": "our DFT code", "known_error": "In our tests on over 100 crystals, our DFT code's and VASP's mean charges of an element differed by 0.01 e in the median, and by about 0.3 e at most, in perchlorates, where our DFT code's match a calculation with all the electrons."}, "notes": ["Sites are numbered by element in the order of the structure's list, and are given only where an element's atoms differ by 0.05 e or more.", "A Bader charge is not an oxidation state: in a salt it's usually smaller, and in an alloy it also counts how the atoms share the space.", "Our own script averages the atoms' charges, and gives any maximum of the density on a bond between two like atoms of a non-metal or metalloid to those atoms.", "Electrons between the atoms, as in an electride, count as an atom's unless the density has a maximum there."], "structure": {"cell": {"a": 12.767, "b": 4.53, "c": 12.839}, "sites": [["Sr", "4c", 0.0555, 0.25, 0.128], ["Sr", "4c", 0.216, 0.25, 0.8034], ["Sr", "4c", 0.3833, 0.25, 0.0579], ["Cu", "4c", 0.124, 0.25, 0.3736], ["Ag", "4c", 0.2978, 0.25, 0.492], ["Ag", "4c", 0.4723, 0.25, 0.8164]], "relaxed_in": "r²SCAN", "starting_structure": "a calculated one from the Alexandria database"}, "values": {"mean_charges_e": {"Sr": 1.25, "Cu": -0.84, "Ag": -1.46}, "charges_of_unlike_sites_e": {"Ag1": -1.62, "Ag2": -1.3}, "mean_basin_volumes_Å3": {"Sr": 24.1, "Cu": 26.7, "Ag": 43.3}}, "ground_state": {"method": "r²SCAN", "program": "our DFT code", "energy_above_hull_meV_per_atom": 25, "magnetic_order": "none"}, "run_times": {"this_property": ["Our DFT code, r²SCAN single point with Bader charges (24 atoms, 126 k-points): 28 s on 16 vCPUs (AMD EPYC)."]}}